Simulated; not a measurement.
{"series": "Knocking Si, kicked with any ligands of its own, off α-cristobalite SiO₂(101) with 4.9 single silanols per nm², along the normal, after a modification (added HCl)", "what_changes": "the coverage, and with it the site", "about": "These values are gathered from the members' own records, and the series may have further members that aren't given here. A pair of members is compared in the methods that have both. The methods disagree on it if two put it in opposite orders, each by more than any stated margin, and it's otherwise too close to tell if one is within that margin. Signs are counted likewise. A percentage is null where the mean size is within the margin. Agreement between methods doesn't show that they're right.", "quantities": [{"quantity": "the least kick that takes it off, in eV", "methods_and_checks": ["Molecular dynamics in r²SCAN in VASP, on few k-points, with each threshold found to within 3%. Where surfaces are compared, each has one site, chosen for its few bonds to the host, and beside a foreign atom if any is. It needn't be the easiest site. A group's atoms all get the same velocity, and the threshold for a recoil of just one of them could be quite different. A sample was searched again in other functionals. Three thresholds in r²SCAN were checked against electron-beam damage. A threshold's largest part is the energy to free an atom, which was checked by 24 elements' cohesive energies, without zero-point or spin–orbit terms. In r²SCAN those are a mean of 0.36 eV (6%) off, and the differences between elements 0.51 eV (25%), of which 94% have the right sign. The three thresholds meet the marks that were set beforehand, and those differences miss theirs, of 20%. Neither check has a surface of this sort, so it's unchecked."], "members": [{"member": "none: Si(OH) from atom 80, with 3 bonds to O", "note": "A weaker kick tears the group apart, so this doesn't show how strongly its leading atom is held. Its own record lists doubts.", "r²SCAN": 24.7}, {"member": "1 in the cell, or 0.6 per nm²: SiCl from atom 82, with 3 bonds to O", "note": "A weaker kick tears the group apart, so this doesn't show how strongly its leading atom is held. Its own record lists doubts.", "r²SCAN": 40.4}]}, {"quantity": "the frozen removal energy, in eV", "methods_and_checks": ["In VASP, on few k-points. The energy to take the kicked atoms far away with every atom frozen, theirs and the slab's, as single points on the r²SCAN structure. The slab and the free atoms are each neutral, and each the lowest that a few starting spins led to. The other methods start from r²SCAN's electronic states, and only rVV10 has long-range dispersion. Nothing relaxes, so it's more than a desorption energy. It can't be measured."], "members": [{"member": "none: Si(OH) from atom 80, with 3 bonds to O", "note": "Its own record lists doubts.", "r²SCAN": 16.13, "r²SCAN+rVV10": 16.33, "PBEsol": 16.23, "RPBE": 14.62, "HSE06": 16.0}, {"member": "1 in the cell, or 0.6 per nm²: SiCl from atom 82, with 3 bonds to O", "note": "Its own record lists doubts.", "r²SCAN": 15.88, "r²SCAN+rVV10": 16.14, "PBEsol": 16.05, "RPBE": 14.36, "HSE06": 15.67}], "agreement": {"margin": 0.1, "all methods": {"on_each_member's_sign": {"agree": 2, "disagree": 0}, "on_each_pair's_order": {"agree": 1, "disagree": 0}}, "r²SCAN+rVV10 against r²SCAN": {"on_each_member's_sign": {"agree": 2, "disagree": 0}, "on_each_pair's_order": {"agree": 1, "disagree": 0}, "mean_difference": 0.23, "mean_absolute_difference_as_percent_of_the_mean_size": 1.4, "mean_absolute_difference_in_changes_between_members_as_percent_of_their_mean_size": 24.0}, "PBEsol against r²SCAN": {"on_each_member's_sign": {"agree": 2, "disagree": 0}, "on_each_pair's_order": {"agree": 1, "disagree": 0}, "mean_difference": 0.135, "mean_absolute_difference_as_percent_of_the_mean_size": 0.8, "mean_absolute_difference_in_changes_between_members_as_percent_of_their_mean_size": 28.0}, "RPBE against r²SCAN": {"on_each_member's_sign": {"agree": 2, "disagree": 0}, "on_each_pair's_order": {"agree": 1, "disagree": 0}, "mean_difference": -1.52, "mean_absolute_difference_as_percent_of_the_mean_size": 9.5, "mean_absolute_difference_in_changes_between_members_as_percent_of_their_mean_size": 4.0}, "HSE06 against r²SCAN": {"on_each_member's_sign": {"agree": 2, "disagree": 0}, "on_each_pair's_order": {"agree": 1, "disagree": 0}, "mean_difference": -0.17, "mean_absolute_difference_as_percent_of_the_mean_size": 1.1, "mean_absolute_difference_in_changes_between_members_as_percent_of_their_mean_size": 32.0}}}]}